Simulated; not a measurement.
{"formula": "V3S5", "space_group": "P-1", "property": "magnetic moments under pressure", "method": {"name": "r²SCAN, from cells of slightly less and more volume with the shape and atoms relaxed, at 0 K", "program": "dft", "known_error": "In our tests of r²SCAN on three strongly magnetic metals, the net moment's fall with pressure was within 12% of the measured one in two of them, but three times too small in YFe₂, and in 29 crystals whose d ln m/d ln V was 1 or more, another meta-GGA found no magnetic order in half, and typically differed by a factor of two in the rest."}, "notes": ["r²SCAN can give V, Cr or Mn moments that are too large, or that the real metal lacks, and may then make it far too soft. In one test, on ten metals in which a third or more of the atoms were of those elements and had at least 1 μB, three bulk moduli were 24 to 43% below the measured ones, and the rest within 18%.", "The remaining notes are on the crystal's structure and ground state.", "Without a U, r²SCAN can turn an insulating sulfide or selenide with moments into a metal, as r²SCAN did GaV₄S₈ in our tests, though most such metals had no gap in HSE06 either.", "r²SCAN can give a metal moments that are too large, or that the real one lacks, and can choose the wrong order.", "r²SCAN's large moments on V made several metals' volumes over 5% too large in our tests."], "caution": "The crystal's structure or ground state is in some doubt; see the notes after the results.", "structure": {"cell": {"a": 5.937, "b": 6.614, "c": 8.14, "alpha": 105.81, "beta": 111.58, "gamma": 91.55}, "sites": [["V", "1a", 0, 0, 0], ["V", "1e", 0.5, 0.5, 0], ["V", "2i", 0.1045, 0.7019, 0.2282], ["V", "2i", 0.3302, 0.0933, 0.5947], ["S", "2i", 0.0172, 0.9589, 0.6948], ["S", "2i", 0.1989, 0.4343, 0.6979], ["S", "2i", 0.2065, 0.3569, 0.0929], ["S", "2i", 0.3716, 0.8426, 0.1007], ["S", "2i", 0.4192, 0.746, 0.5118]], "relaxed_in": "r²SCAN", "starting_structure": "a calculated one from the Materials Project"}, "values": {"log_moment_slope_with_log_volume": 0.35, "hydrostatic_bulk_modulus_GPa": 64.0}, "ground_state": {"method": "r²SCAN", "program": "dft", "energy_above_hull_meV_per_atom": 25, "magnetic_order": "ferromagnetic", "kind_of_order_is_decided_in_this_method": false}, "notes_on_the_results": {"notes": ["With 2% less and more volume (steps of 0.02 in ln V), and the shape and atoms relaxed, in the same magnetic order, the pressure changes by +1.36 and −1.20 GPa, which is a bulk modulus of 64.0 GPa. Each 1% of volume changes a by 0.25%, b by 0.44% and c by 0.37%, and the angles too.", "The integral of the spin density's size, which is 0.77 μB per atom, changes by −0.69% when squeezed and by +0.70% when stretched, so d ln m/d ln V is 0.35. The net moment doesn't change.", "The remaining notes are on the crystal's structure and ground state.", "Learned potentials relaxed some other structures of this formula and put them higher, and DFT didn't calculate them, so one may still be lower.", "The magnetic order is undecided, since the lowest states are too close to rank with confidence."]}, "run_times": {"this_property": ["r²SCAN relaxation in a fixed cell, 11 runs (16 atoms, 336 k-points, spin-polarised): from 95 s (3 steps) to 3.9 min (6 steps) on 16 vCPUs (AMD EPYC), summing to 29 min."]}}